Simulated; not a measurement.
{"formula": "TiSnSe3", "space_group": "P2_1/m", "property": "relaxed structure and formation energy", "method": {"name": "r²SCAN+rVV10", "program": "dft", "known_error": "On layered crystals in our tests, it missed measured formation enthalpies by 0.08 eV per atom and volumes by 1.9% on average. Its competing phases and elements may have used any of our builds. Put on one zero, their energies agreed within 0.13 meV per atom in nine of ten, but about one magnetic run in fifty ended in another state."}, "notes": ["The values with spin–orbit coupling rest on a further run, with no atom moved. All the others leave it out.", "The hull is built from a list of measured and predicted phases of these elements, in the same method. Most of those were relaxed by a learned potential and then loosely by DFT, which in a few left the potential's cell as it was.", "In our tests the cohesive energies of 22 transition metals missed by 0.4 eV per atom on average, and a compound carries its elements' errors in proportion.", "The states at the Fermi level are averaged over about 0.1 eV.", "A label such as Se1 counts that element's sites, in the structure's order.", "The formation energy is relative to ω-Ti (lower in r²SCAN+rVV10 than its usual form), grey Sn and trigonal Se."], "values": {"formation_energy_eV_per_atom": -0.893, "energy_above_hull_meV_per_atom": 81, "cohesive_energy_eV_per_atom": 4.19, "band_gap_eV": 0.0, "states_at_fermi_level_per_eV_per_atom": 0.23, "unenhanced_sommerfeld_coefficient_mJ_per_K2_per_mol_of_atoms": 0.54, "density_g_per_cm3": 5.49, "volume_Å3_per_atom": 24.42, "magnetic_order": "none", "kind_of_order_is_decided_in_this_method": false, "formation_energy_with_spin_orbit_eV_per_atom": -0.889, "band_gap_with_spin_orbit_eV": 0.0, "states_at_fermi_level_with_spin_orbit_per_eV_per_atom": 0.23, "dimensions_of_bonding": 2, "is_polar": false, "nearest_neighbours_Å": {"Ti–Se": 2.55, "Sn–Se": 2.69}, "neighbours": {"Ti": "6 Se at 2.55 to 2.64 Å [TiSe₆ octahedron, angles 87 to 94°]", "Sn": "6 Se at 2.69 to 3.19 Å [SnSe₆ octahedron, uneven bonds, angles 71 to 108°]", "Se1": "2 Ti at 2.55 Å and 1 Sn at 2.80 Å", "Se2": "1 Ti at 2.57 Å and 2 Sn at 2.69 Å", "Se3": "3 Ti (1 at 2.62 and 2 at 2.64 Å) and 3 Sn (1 at 2.97 and 2 at 3.19 Å)"}, "shortest_distances_of_other_pairs_Å": {"Ti–Ti": 3.72, "Sn–Sn": 3.72, "Ti–Sn": 3.95}, "lowest_mixture_of_other_formulas": [{"formula": "TiSe2", "space_group": "P-3m1", "share_of_atoms": 0.6, "formation_energy_eV_per_atom": -1.304, "structure_is_from": "the Materials Project"}, {"formula": "SnSe", "space_group": "Pnma", "share_of_atoms": 0.4, "formation_energy_eV_per_atom": -0.478, "structure_is_from": "the Materials Project"}], "energy_above_that_mixture_meV_per_atom": 81}, "structure": {"cell": {"a": 7.116, "b": 3.721, "c": 9.228, "beta": 91.84}, "sites": [["Ti", "2e", 0.0683, 0.25, 0.1747], ["Sn", "2e", 0.4419, 0.25, 0.7952], ["Se", "2e", 0.0755, 0.25, 0.6765], ["Se", "2e", 0.3603, 0.25, 0.3457], ["Se", "2e", 0.7824, 0.25, 0.9893]], "relaxed_in": "r²SCAN+rVV10", "before_relaxation": {"source": "a calculated one from the Alexandria database", "space_group": "P2_1/m", "cell": {"a": 7.185, "b": 3.756, "c": 9.716, "beta": 91.05}, "sites": [["Ti", "2e", 0.0658, 0.25, 0.1677], ["Sn", "2e", 0.447, 0.25, 0.8049], ["Se", "2e", 0.0802, 0.25, 0.6914], ["Se", "2e", 0.3514, 0.25, 0.3311], ["Se", "2e", 0.7823, 0.25, 0.9903]]}}, "notes_on_the_results": {"notes": ["DFT reaches this structure both by itself and after a learned potential has taken the relaxation's first steps. No distortion of lower symmetry was looked for, except any that an order of spins or orbitals brings, so the crystal may be unstable against one.", "Through its 6 Se, Ti shares edges with 4 Ti and 5 Sn, and corners with 3 Sn. Through its 6 Se, Sn shares edges with 5 Ti and 4 Sn, and corners with 3 Ti.", "The strongest bonds, judged by their lengths, form layers, and the shortest contact between those is Se–Se at 3.72 Å.", "Another structure of this formula, one from Alexandria in space group Pnma, lies 66 meV per atom below the crystal. That structure has a formation energy of −0.959 eV per atom and 24.6 Å³ per atom, and is listed with 20 atoms in its primitive cell. On its own mesh of k-points, that structure's gap is 0.3 eV in r²SCAN+rVV10 (a full calculation, which looks between those k-points, may find it up to 1 eV narrower, or closed).", "No lower state came from starting with parallel spins.", "Without a learned potential's first steps, moments of up to 0.09 μB survive, but gain under 1 meV per atom.", "It has no gap, as the valence and conduction bands overlap, by at least 0.21 eV.", "With spin–orbit coupling it has no gap, as the valence and conduction bands overlap by at least 0.21 eV. Without it there is none, as they overlap by at least 0.21 eV. The two overlaps come from different k-points, so a change in them needn't all be the coupling's."]}, "run_times": {"relaxation_and_ground_state": ["The learned potential PET-MAD, first guess at the structure, which DFT may not use (10 atoms): 10 s on 4 vCPUs (AMD EPYC).", "r²SCAN+rVV10 single point, 4 runs (10 atoms): from 16 s to 20 s (both of those: 36 k-points, spin-polarised) on 4 vCPUs (Intel Xeon), summing to 70 s.", "r²SCAN+rVV10 single point, 4 runs (10 atoms, 120 k-points, spin-polarised, light settings): 9 to 15 s each on 16 vCPUs (Intel Xeon), summing to 43 s.", "r²SCAN+rVV10 relaxation, 6 runs (10 atoms): from 11 s (60 k-points, spin-polarised, 7 steps) to 28 s (360 k-points, spin-polarised, 4 steps) on 16 vCPUs, summing to 2.1 min.", "r²SCAN+rVV10 single point with band energies, 3 runs (10 atoms, 168 k-points): from 7 s (bands at 15 k-points) to 10 s (bands at 266 k-points) on 16 vCPUs (Intel Xeon), summing to 25 s.", "r²SCAN+rVV10 single point with density of states (10 atoms, 96 k-points, 768-point k-mesh for the density of states): 11 s on 16 vCPUs (Intel Xeon).", "r²SCAN+rVV10+SOC single point with density of states (10 atoms, 96 k-points, 768-point k-mesh for the density of states): 37 s on 16 vCPUs (Intel Xeon).", "r²SCAN+rVV10+SOC single point with band energies (10 atoms, 96 k-points, bands at 15 k-points): 17 s on 16 vCPUs (Intel Xeon).", "Together these used 75 vCPU-minutes."]}}